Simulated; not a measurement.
{"material": "amorphous Ti₅₃Ta₄₇ oxide", "family": "optical oxide films and glasses", "design": {"base": "Ta", "second": "Ti", "second_percent": 53, "third": null, "third_percent": 0, "fourth": null, "fourth_percent": 0}, "nominal_atomic_percent": {"O": 69.09, "Ta": 14.53, "Ti": 16.38}, "method": "One cell of this glass, which learned potentials quenched from the melt and DFT then relaxed. One cell's values scatter about the glass's. Springs kept the hot anions from pairing. So fast a quench leaves more disorder than a real glass has, and the composition may really crystallise or unmix. VASP then calculated the cells in r²SCAN+rVV10 at one k-point, without spin. A cell counts as relaxed if no force is over 0.15 eV/Å. A learned potential proposes how the ions follow a strain or a field, and directions in which it slides are pinned. That can leave one cell's modulus a fifth too high. The moduli are Voigt's averages, an upper bound. Neighbours are counted within 1.32 times the cation's usual distance to its three nearest anions, and their means are over the cations. The mean bond length averages each kind of bond's median. The formation energy is from the elements' crystals and molecules, whose runs had their own cutoff and k-meshes, with no correction. The electrons' responses are plain r²SCAN's. The spectrum is of independent electrons on a finer mesh, with the empty bands raised by HSE06's shift. Tauc's line is fitted where α is 30,000 to 200,000 per cm, and no gap is given where it ends well below the cells' lowest transitions. The index is at 633 nm, from ε∞ in a finite field, with that spectrum's dispersion.", "check_against_measurements": {"summary": "Against measurements on dense films and bulk glasses of oxides and oxynitrides, this method's mean error, and its root-mean-square error in a change, were: density 1% low and 5% (45 cases); Young's modulus 18% low and 21% (29 cases); index 1% high and 3% (34 cases); dielectric constant κ 3% low and 37% (76 cases); Tauc gap 13% low and 23% (31 cases, and 1 with no value). Over amorphous materials of all sorts, they were 1% high and 2% for 50 bond lengths, and 1% high and 13% for 53 coordination numbers. No formation energy or thermal conductivity was compared.", "properties": {"density": {"bar": "met", "least_change_taken_as_resolved": "12%"}, "Young's modulus": {"bar": "missed, with an error in a change of 21% (23% among films), against a bar of 11% and 64% for predicting no change", "least_change_taken_as_resolved": "26%"}, "refractive index": {"bar": "missed, with an error in a change of 4.1% among films, against a bar of 3.5% and 19% for predicting no change", "least_change_taken_as_resolved": "7%"}, "dielectric constant κ": {"bar": "missed, with an error in a change of 37% (45% among films), against a bar of 15% and 90% for predicting no change", "least_change_taken_as_resolved": "57%"}, "Tauc gap": {"bar": "missed, with an error in a change of 23%, against a bar of 9% and 39% for predicting no change", "least_change_taken_as_resolved": "26%"}, "mean bond length": {"bar": "missed, with an error in a change of 2.7% among films, against a bar of 2% and 22% for predicting no change", "least_change_taken_as_resolved": "4%"}, "mean coordination number": {"bar": "missed, with an error in a change of 13% (15% among films), against a bar of 10% and 69% for predicting no change", "least_change_taken_as_resolved": "17%"}}}, "atoms_in_the_cell": {"O": 67, "Ta": 14, "Ti": 16}, "density_g_per_cm3": 5.775, "youngs_modulus_gpa": 101.574, "mean_coordination": 5.467, "mean_bond_length_angstrom": 1.94, "formation_energy_ev_per_atom": -3.138, "static_dielectric_constant": 19.704, "refractive_index": 2.21, "tauc_gap_ev": 4.31, "bulk_modulus_gpa": 90.171, "shear_modulus_gpa": 38.702, "electronic_dielectric_constant": 4.645, "hse06_gap_between_levels_at_gamma_ev": 4.314, "failures": [], "structure_from_the_learned_potential": {"cubic_cell_side_angstrom": 10.783, "positions_angstrom": {"O": [[6.267, 10.415, 5.378], [0.938, 3.989, 8.367], [9.739, 0.507, 4.023], [10.585, 0.306, 1.232], [4.645, 6.031, 0.871], [3.802, 8.354, 10.235], [6.236, 3.696, 2.693], [1.461, 2.544, 1.876], [8.349, 3.281, 4.493], [1.331, 5.636, 6.207], [7.842, 7.47, 7.403], [4.022, 1.387, 6.77], [1.093, 9.205, 3.806], [10.197, 2.628, 10.51], [3.199, 10.104, 5.287], [10.052, 4.05, 6.282], [4.363, 2.866, 4.435], [8.349, 0.664, 10.109], [10.421, 7.876, 5.247], [8.844, 7.957, 10.157], [2.062, 1.761, 10.163], [5.03, 6.025, 7.441], [1.58, 3.467, 4.549], [6.077, 6.047, 3.429], [1.49, 1.783, 6.685], [6.438, 4.449, 5.689], [9.61, 5.256, 10.107], [3.615, 5.84, 3.482], [7.916, 9.938, 1.502], [1.088, 9.886, 10.204], [8.957, 1.518, 6.372], [2.509, 9.85, 1.611], [3.057, 10.214, 8.395], [3.728, 3.426, 2.007], [0.805, 7.278, 10.364], [3.467, 7.249, 5.682], [4.342, 3.259, 10.328], [5.502, 3.378, 8.001], [8.467, 5.902, 5.059], [10.248, 6.426, 7.881], [8.586, 5.058, 2.043], [6.864, 7.427, 1.358], [7.812, 2.482, 8.315], [6.067, 9.238, 10.418], [5.396, 9.047, 7.701], [6.007, 1.459, 0.931], [1.757, 4.697, 0.001], [6.175, 7.55, 5.498], [10.519, 0.714, 8.511], [7.793, 10.165, 7.858], [6.689, 6.412, 9.663], [2.372, 6.353, 8.486], [7.908, 4.978, 7.682], [4.231, 8.683, 3.322], [7.356, 3.54, 10.661], [9.436, 2.685, 2.114], [1.754, 7.372, 1.868], [1.601, 0.921, 3.761], [0.17, 5.767, 3.98], [6.621, 2.023, 5.956], [0.705, 10.13, 6.446], [4.02, 0.862, 2.964], [3.236, 4.064, 6.647], [8.593, 9.68, 5.45], [9.729, 7.841, 2.344], [7.014, 1.099, 3.364], [5.618, 0.747, 9.337]], "Ta": [[0.51, 7.437, 3.223], [8.052, 3.341, 6.496], [10.259, 6.068, 5.85], [1.256, 3.613, 6.549], [2.706, 2.487, 3.478], [8.509, 6.5, 8.994], [2.078, 8.577, 0.272], [2.507, 0.14, 6.759], [10.668, 1.448, 2.645], [6.955, 9.097, 6.493], [0.373, 0.979, 10.225], [7.649, 4.803, 3.61], [5.961, 2.646, 9.616], [0.851, 5.67, 9.386]], "Ti": [[8.416, 8.27, 1.145], [4.625, 7.237, 4.282], [4.885, 2.826, 6.277], [7.77, 0.703, 4.989], [6.599, 6.035, 6.647], [4.731, 9.827, 9.097], [5.634, 1.91, 2.681], [10.49, 9.779, 5.078], [5.628, 7.312, 0.038], [4.768, 5.063, 2.396], [3.233, 5.96, 6.933], [2.67, 3.213, 0.363], [3.014, 10.084, 3.367], [6.969, 0.023, 0.208], [9.0, 3.792, 0.554], [8.712, 0.858, 8.22]]}}, "structure_relaxed_by_dft": {"cubic_cell_side_angstrom": 10.792, "positions_angstrom": {"O": [[6.27, 10.43, 5.381], [0.913, 3.997, 8.369], [9.748, 0.529, 4.033], [10.6, 0.358, 1.25], [4.707, 6.009, 0.898], [3.795, 8.302, 10.245], [6.298, 3.697, 2.684], [1.525, 2.491, 1.865], [8.39, 3.278, 4.454], [1.348, 5.631, 6.192], [7.848, 7.499, 7.403], [3.993, 1.341, 6.613], [1.072, 9.203, 3.806], [10.193, 2.588, 10.507], [3.13, 9.969, 5.316], [10.073, 4.046, 6.278], [4.418, 2.948, 4.384], [7.79, 1.027, 10.022], [10.412, 7.869, 5.232], [8.896, 7.99, 10.117], [2.152, 1.798, 10.105], [5.056, 5.984, 7.41], [1.553, 3.391, 4.564], [6.107, 6.047, 3.444], [1.451, 1.765, 6.812], [6.46, 4.432, 5.695], [9.654, 5.264, 10.099], [3.63, 5.842, 3.489], [8.031, 10.032, 1.35], [1.149, 9.918, 10.278], [8.968, 1.516, 6.406], [2.573, 9.828, 1.64], [2.976, 10.138, 8.364], [3.778, 3.403, 2.01], [0.819, 7.272, 10.381], [3.484, 7.242, 5.69], [4.489, 3.299, 10.333], [5.467, 3.244, 8.002], [8.46, 5.881, 5.086], [10.276, 6.431, 7.88], [8.62, 5.117, 2.01], [6.895, 7.497, 1.357], [7.804, 2.597, 8.245], [5.995, 9.257, 10.461], [5.395, 9.045, 7.714], [5.811, 1.432, 1.014], [1.856, 4.687, 10.771], [6.181, 7.579, 5.504], [10.385, 0.57, 8.704], [7.757, 10.212, 7.905], [6.724, 6.428, 9.666], [2.392, 6.34, 8.483], [7.933, 5.019, 7.66], [4.275, 8.689, 3.33], [7.385, 3.574, 10.711], [9.495, 2.747, 2.112], [1.768, 7.363, 1.893], [1.614, 0.894, 3.795], [0.132, 5.756, 3.977], [6.65, 2.03, 5.915], [0.65, 10.161, 6.448], [4.026, 0.855, 3.103], [3.236, 4.033, 6.646], [8.594, 9.7, 5.491], [9.743, 7.882, 2.311], [7.044, 1.077, 3.337], [5.347, 0.725, 9.36]], "Ta": [[0.489, 7.436, 3.224], [8.109, 3.402, 6.446], [10.289, 6.071, 5.858], [1.283, 3.588, 6.554], [2.737, 2.458, 3.475], [8.543, 6.513, 8.975], [2.099, 8.55, 0.297], [2.479, 0.107, 6.746], [10.703, 1.499, 2.677], [6.939, 9.118, 6.526], [0.467, 0.997, 10.29], [7.69, 4.814, 3.574], [6.107, 2.534, 9.603], [0.886, 5.642, 9.42]], "Ti": [[8.455, 8.319, 1.078], [4.637, 7.244, 4.283], [4.906, 2.811, 6.278], [7.765, 0.715, 4.989], [6.625, 6.049, 6.609], [4.653, 9.811, 9.104], [5.623, 1.941, 2.782], [10.465, 9.802, 5.072], [5.652, 7.302, 0.041], [4.796, 5.05, 2.424], [3.246, 5.948, 6.935], [2.841, 3.211, 0.296], [2.994, 10.07, 3.403], [6.784, 0.034, 0.302], [9.037, 3.824, 0.541], [8.666, 0.904, 8.223]]}}, "run_times": ["melt and quench on the learned potential PET-MAD-S 1.6 (with VASP's single points, to correct its pressure), 6 runs (97 atoms): 6,552 to 10,941 s each on 4 vCPUs (AMD EPYC).", "r²SCAN+rVV10 relaxation in VASP, 6 runs (97 atoms): 517 to 6,680 s each on 16 vCPUs (AMD EPYC, Intel Xeon).", "r²SCAN response to a field in VASP, 4 runs (97 atoms): 1,669 to 2,674 s each on 16 vCPUs (AMD EPYC).", "r²SCAN+rVV10 force constants in VASP, 4 runs (97 atoms): 452 to 1,209 s each on 16 vCPUs (AMD EPYC, Intel Xeon).", "r²SCAN+rVV10 elastic constants in VASP, 6 runs (97 atoms): 786 to 1,387 s each on 16 vCPUs (AMD EPYC, Intel Xeon).", "HSE06 levels in VASP, 4 runs (97 atoms): 278 to 312 s each on 16 vCPUs (AMD EPYC).", "r²SCAN optical spectrum in VASP, 4 runs (97 atoms): 600 to 834 s each on 16 vCPUs (AMD EPYC, Intel Xeon)."]}